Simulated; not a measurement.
{"formula": "BaAgSeI", "space_group": "R-3m", "property": "relaxed structure and formation energy", "method": {"name": "r²SCAN+rVV10", "program": "dft", "known_error": "On layered crystals in our tests, it missed measured formation enthalpies by 0.08 eV per atom and volumes by 1.9% on average. Its competing phases and elements may have used any of our builds. Put on one zero, their energies agreed within 0.13 meV per atom in nine of ten, but about one magnetic run in fifty ended in another state."}, "notes": ["A learned potential took the relaxation's first steps, and DFT finished it. No distortion of lower symmetry was looked for, except any that an order of spins or orbitals brings, so the crystal may be unstable against one.", "The values with spin–orbit coupling rest on a further run, with no atom moved. All the others leave it out.", "The hull is built from a list of measured and predicted phases of these elements, in the same method. Most of those were relaxed by a learned potential and then loosely by DFT, which in a few left the potential's cell as it was.", "In our tests the cohesive energies of 22 transition metals missed by 0.4 eV per atom on average, and a compound carries its elements' errors in proportion.", "Our list of phases has no other structure of this formula, so none was compared.", "r²SCAN+rVV10 puts Cu's and Ag's filled d levels too high, so such a compound's gap is typically 0.6 to 1.1 eV too narrow, and can close."], "structure": {"cell": {"a": 4.643, "c": 44.201}, "sites": [["Ag", "6c", 0, 0, 0.1882], ["Ba", "6c", 0, 0, 0.418], ["Se", "6c", 0, 0, 0.1266], ["I", "6c", 0, 0, 0.2954]], "relaxed_in": "r²SCAN+rVV10", "before_relaxation": {"source": "a calculated one from the Alexandria database", "space_group": "R-3m", "cell": {"a": 4.731, "c": 46.284}, "sites": [["Ag", "6c", 0, 0, 0.1878], ["Ba", "6c", 0, 0, 0.4209], ["Se", "6c", 0, 0, 0.1281], ["I", "6c", 0, 0, 0.2903]]}}, "values": {"formation_energy_eV_per_atom": -1.359, "energy_above_hull_meV_per_atom": 81, "cohesive_energy_eV_per_atom": 3.75, "band_gap_eV": 1.85, "gap_is_direct": true, "least_direct_gap_eV": 1.85, "density_g_per_cm3": 5.45, "volume_Å3_per_atom": 34.38, "magnetic_order": "none", "formation_energy_with_spin_orbit_eV_per_atom": -1.352, "band_gap_with_spin_orbit_eV": 1.76, "least_direct_gap_with_spin_orbit_eV": 1.76, "dimensions_of_bonding": 2, "is_polar": false, "nearest_neighbours_Å": {"Ag–Se": 2.73, "Ba–Se": 3.26, "Ba–I": 3.38}, "neighbours": {"Ag": "4 Se (1 at 2.73 and 3 at 2.80 Å) and 3 Ag at 3.29 Å [AgSe₄ tetrahedron]", "Ba": "3 Se at 3.26 Å and 3 I at 3.38 Å [BaSe₃I₃ octahedron]", "Se": "4 Ag (1 at 2.73 and 3 at 2.80 Å) and 3 Ba at 3.26 Å", "I": "3 Ba at 3.38 Å"}, "shortest_distances_of_other_pairs_Å": {"Ag–Ba": 3.78}, "lowest_mixture_of_other_formulas": [{"formula": "BaAg2Se2", "space_group": "Pnma", "share_of_atoms": 0.625, "formation_energy_eV_per_atom": -1.047, "structure_is_by_analogy": true}, {"formula": "BaI2", "space_group": "Pnma", "share_of_atoms": 0.375, "formation_energy_eV_per_atom": -2.096, "structure_is_from": "the Materials Project"}], "energy_above_that_mixture_meV_per_atom": 81}, "notes_on_the_results": {"notes": ["Through its 4 Se, Ag shares edges with 3 Ag and 3 Ba, and corners with 6 Ag (Ag–Se–Ag 112°) and 6 Ba. Through its 3 Se and 3 I, Ba shares edges with 3 Ag and 6 Ba, and corners with 6 Ag.", "The strongest bonds, judged by their lengths, form layers, and the shortest contact between those is I–I at 4.30 Å.", "The formation energy is relative to fcc Ag, bcc Ba, trigonal Se and solid I₂.", "No moments survive from a start with parallel spins.", "The band gap is direct, at Γ."]}, "run_times": {"relaxation_and_ground_state": ["The learned potential PET-MAD, first guess at the structure, which DFT may not use (8 atoms): 8 s on 4 vCPUs (AMD EPYC).", "r²SCAN+rVV10 single point, 2 runs (8 atoms): 13 s (25 k-points) and 25 s (49 k-points, spin-polarised) on 4 vCPUs (Intel Xeon).", "r²SCAN+rVV10 relaxation (8 atoms, 49 k-points, 7 steps): 32 s on 4 vCPUs (Intel Xeon).", "r²SCAN+rVV10 relaxation (8 atoms, 128 k-points, 2 steps): 10 s on 16 vCPUs (Intel Xeon).", "r²SCAN+rVV10 single point with band energies, 2 runs (8 atoms, 49 k-points): 16 s (bands at 7 k-points) and 19 s (bands at 35 k-points) on 4 vCPUs (Intel Xeon).", "r²SCAN+rVV10+SOC single point with band energies (8 atoms, 25 k-points, bands at 6 k-points): 35 s on 4 vCPUs (Intel Xeon).", "Together these used 13 vCPU-minutes."]}}